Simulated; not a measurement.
{"formula": "Ba2Au4GaSi3", "space_group": "P-4m2", "property": "Mössbauer parameters", "of": {"nucleus": "197Au"}, "method": {"name": "r²SCAN", "program": "dft", "known_error": "Those of linear gold(I) were 11 to 38% too small, and those of square-planar gold(III) up to 1.9 mm/s off, most of all where the measured one is near zero."}, "notes": ["Spin–orbit coupling is left out, which can move the gradients at and beside Au. In our tests it moved some heavy elements' by next to nothing, and Bi's in Bi₂Se₃ by over half.", "The line was fitted to shifts from −1.47 to +2.45 mm/s, so one outside that range may be further off."], "caution": "Some of these results are doubtful; see the notes after them.", "values": {"sites": {"Au1": {"isomer_shift_mm_per_s": null, "quadrupole_splitting_mm_per_s": -0.22, "Vzz_1e21_V_per_m2": -2.06, "asymmetry": 0, "Vzz_axis": "along c"}, "Au2": {"isomer_shift_mm_per_s": null, "quadrupole_splitting_mm_per_s": -0.16, "Vzz_1e21_V_per_m2": -1.47, "asymmetry": 0, "Vzz_axis": "along c"}, "Au3": {"isomer_shift_mm_per_s": null, "quadrupole_splitting_mm_per_s": 0.86, "Vzz_1e21_V_per_m2": 8.09, "asymmetry": 0.0, "Vzz_axis": "at right angles to c"}}}, "structure": {"cell": {"a": 4.54, "c": 10.483}, "sites": [["Ba", "2g", 0, 0.5, 0.2494], ["Au", "1a", 0, 0, 0], ["Au", "1b", 0.5, 0.5, 0], ["Au", "2g", 0, 0.5, 0.6268], ["Ga", "1c", 0.5, 0.5, 0.5], ["Si", "1d", 0, 0, 0.5], ["Si", "2g", 0, 0.5, 0.8756]], "relaxed_in": "r²SCAN", "starting_structure": "a calculated one from the Alexandria database"}, "ground_state": {"method": "r²SCAN", "program": "dft", "energy_above_hull_meV_per_atom": 41, "magnetic_order": "none"}, "notes_on_the_results": {"notes": ["The parameters are for atoms at rest. Velocities are for the γ ray of 77.3 keV. The splitting has the sign of eQVzz, for the ground level's tabulated quadrupole moment Q of +547 mb (Stone, IAEA, INDC(NDS)-0833, 2021). A site's number counts its element's sites in the structure's order.", "At Au1 the isomer shift comes out as +2.98 mm/s.", "At Au1, a coarser mesh of k-points changes the quadrupole splitting by 0.02 mm/s.", "At Au2 the isomer shift comes out as +2.97 mm/s.", "At Au2, a coarser mesh of k-points changes the quadrupole splitting by 0.01 mm/s.", "At Au3 the isomer shift comes out as +4.23 mm/s.", "By Löwdin's projections in the DFT code, Au1's d orbitals hold 9.58 electrons, and dxy + dx²−y² − (dxz + dyz)/2 − dz² is +0.01, with z along the axis of Vzz; Au2's d orbitals hold 9.58 electrons, and dxy + dx²−y² − (dxz + dyz)/2 − dz² is 0.00, with z along the axis of Vzz; Au3's d orbitals hold 9.52 electrons, and dxy + dx²−y² − (dxz + dyz)/2 − dz² is 0.00, with z along the axis of Vzz. These counts move charge from anions to cations, so they compare only between sites with like neighbours, and to about 0.03 electron. A positive imbalance makes Vzz more positive, but uneven p orbitals, which aren't counted, often outweigh it.", "The isomer shift is against a source in Pt, from the density at the nucleus by a straight line that is fitted to the measured shifts of 12 sites. It misses those by nearly a fifth of their range, so the shift isn't given as a value."]}, "run_times": {"this_property": ["r²SCAN single point with electric field gradients (10 atoms, 1,960 k-points): 80 s on 4 vCPUs (Intel Xeon).", "r²SCAN single point with electric field gradients on a coarser k-mesh as a check (10 atoms, 864 k-points): 89 s on 4 vCPUs (Intel Xeon).", "r²SCAN single point (10 atoms, 384 k-points): 33 s on 4 vCPUs (AMD EPYC).", "Together these used 13 vCPU-minutes."]}}